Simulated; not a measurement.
{"formula": "Sc4As3", "space_group": "I-43d", "property": "magnetic ground state among collinear orders", "method": {"name": "r²SCAN", "program": "dft", "known_error": "On metals with no moment on V to Ni or in an f shell in our tests, it told rightly whether a magnet has a net moment or is an antiferromagnet in 4 of 7, gave moments to 7 of 18 that have no magnetic order, and made weak magnets' moments several times too large. Its competing phases and elements may have used any of our builds. Put on one zero, their energies agreed within 0.13 meV per atom in nine of ten, but about one magnetic run in fifty ended in another state."}, "notes": ["The moments are spins alone, and a site's is that within a sphere whose radius is about 0.4 of its atom's shortest bond."], "caution": "Some of these results are doubtful; see the notes after them.", "structure": {"cell": {"a": 8.181}, "sites": [["Sc", "16c", 0.0698, 0.0698, 0.0698], ["As", "12a", 0.375, 0, 0.25]], "relaxed_in": "r²SCAN", "starting_structure": "a calculated one, made by putting other elements into a structure from the Materials Project or the Crystallography Open Database and relaxing it with the learned potential PET-OMat"}, "values": {"magnetic_order": "ferromagnetic", "kind_of_order_is_decided_in_this_method": true, "net_moment_μB_per_formula_unit": 2.56, "magnetisation_T": 0.22, "site_moments_μB": {"Sc": 0.38, "As": -0.03}, "spin_polarisation_at_fermi_level_percent": -28, "list_of_orders": [{"order": "parallel spins", "energy_meV_per_magnetic_atom": 0}, {"order": "no moments", "energy_meV_per_magnetic_atom": 10.9}]}, "ground_state": {"method": "r²SCAN", "program": "dft", "energy_above_hull_meV_per_atom": 46}, "notes_on_the_results": {"notes": ["By their coarse meshes of k-points, the list's energies can be several meV off.", "The polarisation is averaged over about 0.1 eV, and is negative since it favours the minority spin.", "DFT often gives a metal weak moments that the real one lacks, so this one's may not be real.", "This is the lowest state found from eight collinear starts. The list's distances and energies, per Sc, are from rougher runs with fewer k-points, on the structure relaxed from parallel spins. With the two compared states relaxed and with the full k-points, the best other state lies 9.7 meV per Sc higher.", "It isn't a half-metal: the minority spin has a gap of 0.88 eV, but the Fermi level lies 0.10 eV above it."]}}